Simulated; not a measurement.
{"formula": "Ce6Mg23As", "space_group": "Fm-3m", "property": "electric field gradients and quadrupole couplings", "method": {"name": "r²SCAN", "program": "dft", "known_error": "In our tests on 74 crystals, none a known magnet or with a U, 83 quadrupole couplings lay typically 10% from the measured ones, but small ones can be far off, and in four salts with nearly degenerate d orbitals Fe's Mössbauer splittings were mostly 1.6 to 3 times too large."}, "notes": ["The gradients are for atoms at rest. Vzz is the tensor's principal value of largest size. A coupling is the size of eQVzz/h, for the isotope's tabulated quadrupole moment Q (Stone, IAEA, INDC(NDS)-0833, 2021). A site's number counts its element's sites in the structure's order.", "Spin–orbit coupling is left out, which can move the gradients at and beside Ce. In our tests it moved some heavy elements' by next to nothing, and Bi's in Bi₂Se₃ by over half.", "The gradients are those of the magnetic state, whose order, uneven filling of the orbitals or slight distortion can give a site a gradient or an asymmetry that the structure's symmetry forbids. Where it makes a site's atoms differ, the largest is given. An NQR line leaves out the hyperfine field of that order, which would split it.", "The remaining notes are on the crystal's structure and ground state.", "r²SCAN leaves the 4f electron of trivalent Ce at the Fermi level, which can make an insulator a metal. A partly filled 4f shell has several states in r²SCAN, and a calculation can end in one that is up to 0.1 eV per atom above the lowest.", "r²SCAN can give a metal moments that are too large, or that the real one lacks, and can choose the wrong order."], "caution": "Some of these results are doubtful; see the notes after them.", "structure": {"cell": {"a": 14.567}, "sites": [["Ce", "24e", 0.295, 0, 0], ["Mg", "4a", 0, 0, 0], ["Mg", "24d", 0, 0.25, 0.25], ["Mg", "32f", 0.1221, 0.1221, 0.1221], ["Mg", "32f", 0.3281, 0.3281, 0.3281], ["As", "4b", 0.5, 0.5, 0.5]], "relaxed_in": "r²SCAN", "starting_structure": "a measured one from the Crystallography Open Database"}, "values": {"sites": {"Ce": {"Vzz_1e21_V_per_m2": null}, "Mg1": {"Vzz_1e21_V_per_m2": 0.0}, "Mg2": {"Vzz_1e21_V_per_m2": -0.5, "asymmetry": 0.18, "Vzz_axis": "along ⟨110⟩", "isotope": "25Mg", "quadrupole_coupling_size_MHz": 2.42, "highest_NQR_line_MHz": 0.72}, "Mg3": {"Vzz_1e21_V_per_m2": -0.22, "asymmetry": 0.0, "Vzz_axis": "along ⟨111⟩ (towards a neighbouring Mg)", "isotope": "25Mg", "quadrupole_coupling_size_MHz": 1.06, "highest_NQR_line_MHz": 0.319}, "Mg4": {"Vzz_1e21_V_per_m2": 0.02}, "As": {"Vzz_1e21_V_per_m2": 0.0}}}, "ground_state": {"method": "r²SCAN", "program": "dft", "energy_above_hull_meV_per_atom": 0, "magnetic_order": "ferromagnetic", "kind_of_order_is_decided_in_this_method": false}, "notes_on_the_results": {"notes": ["In 10²¹ V/m², Vzz comes out as +0.26 (asymmetry 0.00) at Ce. That isn't given as a value, since the f shell may be partly filled, and this calculation can't be relied on for which of its orbitals are filled.", "At Mg4, a coarser mesh of k-points changes the gradient by 34%.", "At Mg4 the asymmetry comes out as 0.00, with Vzz along ⟨111⟩, and 25Mg's coupling and highest NQR line as 0.098 and 0.029 MHz. Only Vzz is given as a value, and it shows only that the gradient is near zero, since in a metal so small a one may be mostly the k-mesh's noise.", "The remaining notes are on the crystal's structure and ground state.", "The magnetic order is undecided, since the lowest states are too close to rank with confidence."]}, "run_times": {"this_property": ["r²SCAN single point with electric field gradients, 2 runs (30 atoms, spin-polarised): 56 s (4×4×4 k-mesh) and 60 s (5×5×5 k-mesh) on 16 vCPUs (AMD EPYC)."]}}